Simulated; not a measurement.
{"formula": "Rb3YSb2O6", "space_group": "P-3m1", "property": "band gap", "method": {"name": "HSE06, without phonons or spin–orbit coupling, but for the values that name the coupling", "program": "dft", "known_error": "In our tests on 31 oxides and halides of Zn, Cd, Ga, In, Ge, Sn or Sb, HSE06's gap was nearly always narrower than the measured one, by 0.55 eV on average."}, "notes": ["The change that spin–orbit coupling makes to the gap is from HSE06 made self-consistent with it."], "structure": {"cell": {"a": 6.128, "c": 7.451}, "sites": [["Rb", "1a", 0, 0, 0], ["Rb", "2d", "1/3", "2/3", 0.3425], ["Y", "1b", 0, 0, 0.5], ["Sb", "2d", "1/3", "2/3", 0.8035], ["O", "6i", 0.1729, 0.8271, 0.68]], "relaxed_in": "r²SCAN", "starting_structure": "a calculated one from the Alexandria database"}, "values": {"band_gap_eV": 3.86, "gap_type": "indirect", "valence_top_at": "Γ", "conduction_bottom_at": "K", "least_direct_gap_eV": 4.19, "least_direct_gap_at": "Γ", "band_gap_with_spin_orbit_eV": 3.86, "least_direct_gap_with_spin_orbit_eV": 4.13}, "ground_state": {"method": "r²SCAN", "program": "dft", "energy_above_hull_meV_per_atom": 0, "band_gap_eV": 3.22, "band_gap_with_spin_orbit_eV": 3.22, "magnetic_order": "none"}, "run_times": {"this_property": ["HSE06 single point with band energies (12 atoms, 18 k-points, bands at 2 k-points): 16 s on 16 vCPUs (Intel Xeon).", "HSE06 single point (12 atoms, 18 k-points): 7 s on 16 vCPUs (Intel Xeon).", "HSE06+SOC single point (12 atoms, 18 k-points): 21 s on 16 vCPUs (AMD EPYC).", "Together these used 12 vCPU-minutes."]}}